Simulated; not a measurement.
{"formula": "AgCrIO6", "space_group": "P-31c", "property": "magnetic ground state among collinear orders", "method": {"name": "r²SCAN", "program": "dft", "known_error": "On oxides and halides that come out as metals without a U in our tests, it told rightly whether a magnet has a net moment or is an antiferromagnet in 25 of 44, and gave moments to 32 of 38 that have no magnetic order. Its competing phases and elements may have used any of our builds. Put on one zero, their energies agreed within 0.13 meV per atom in nine of ten, but about one magnetic run in fifty ended in another state."}, "notes": ["The moments are spins alone, and a site's is that within a sphere whose radius is about 0.4 of its atom's shortest bond.", "The values with spin–orbit coupling rest on a further run, with no atom moved and the spins started along c. All the others leave it out.", "The polarisation is averaged over about 0.1 eV.", "Without a U, r²SCAN can turn an insulating oxide or halide with moments into a metal.", "r²SCAN can give a metal moments that are too large, or that the real one lacks, and can choose the wrong order."], "caution": "Some of these results are doubtful; see the notes after them.", "values": {"magnetic_order": "ferromagnetic", "kind_of_order_is_decided_in_this_method": true, "net_moment_μB_per_formula_unit": 2.0, "magnetisation_T": 0.21, "site_moments_μB": {"Ag": -0.25, "Cr": 1.99, "O": [-0.01, -0.05]}, "spin_polarisation_at_fermi_level_percent": 100, "whole_band_gap_of_the_insulating_spin_eV": 1.43, "with_spin_orbit": {"sizes_of_spin_moments_μB": {"Ag": 0.25, "Cr": 1.99}, "net_spin_moment_μB_per_formula_unit": 2.01}, "without_it_on_the_same_k_points": {"sizes_of_spin_moments_μB": {"Ag": 0.25, "Cr": 1.99}, "net_spin_moment_μB_per_formula_unit": 2.0}, "list_of_orders": [{"order": "parallel spins", "energy_meV_per_magnetic_atom": 0}, {"order": "spins opposed in none of the Cr–Cr pairs at 5.09 Å and all at 5.61 Å", "energy_meV_per_magnetic_atom": 36}, {"order": "spins opposed in 2/3 of the Cr–Cr pairs at 5.09 Å and half at 5.61 Å", "energy_meV_per_magnetic_atom": 41}, {"order": "spins opposed in 2/3 of the Cr–Cr pairs at 5.09 Å and all at 5.61 Å", "energy_meV_per_magnetic_atom": 44}]}, "structure": {"cell": {"a": 5.088, "c": 9.877}, "sites": [["Ag", "2b", 0, 0, 0], ["Cr", "2c", "1/3", "2/3", 0.25], ["I", "2d", "2/3", "1/3", 0.25], ["O", "12i", 0.0057, 0.3799, 0.6424]], "relaxed_in": "r²SCAN", "starting_structure": "a calculated one from the Alexandria database"}, "ground_state": {"method": "r²SCAN", "program": "dft", "energy_above_hull_meV_per_atom": 66}, "notes_on_the_results": {"notes": ["By their coarse meshes of k-points, the list's energies can be several meV off.", "This is the lowest state found from 24 collinear starts. The list's distances and energies, per Cr, are from rougher runs with fewer k-points, on one structure close to the final one. With the two compared states relaxed and with the full k-points, the best other state (spins opposed in 2/3 of the pairs at 5.09 Å and half at 5.61 Å) lies 8.1 meV per Cr higher.", "The best other state has relaxed into a structure that differs from the ground state's by a strain of up to 3.8% and shifts of up to 0.11 Å. A start with parallel spins that is relaxed from there reaches no clearly lower form.", "A distortion to a lower symmetry strains the crystal by up to 2.1% and shifts atoms by up to 0.10 Å, which is averaged out in the structure that is given. Before that averaging, Cr has 6 O (2 at 1.91 and 4 at 1.95 Å).", "It is a half-metal, with its gap in the minority spin."]}}